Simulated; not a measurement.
{"series": "Core levels after a step on bare Ru(0001): WL₆ dissociates at its bond to L", "what_changes": "the ligand L", "about": "These values are gathered from the members' own records, and the series may have further members that aren't given here. A pair of members is compared in the methods that have both. The methods disagree on it if two put it in opposite orders, each by more than any stated margin, and it's otherwise too close to tell if one is within that margin. Signs are counted likewise. A percentage is null where the mean size is within the margin. Agreement between methods doesn't show that they're right.", "quantities": [{"quantity": "W 4f7/2 binding energy from the Fermi level, in eV", "methods_and_checks": ["Plane-wave PAW DFT in VASP 6.6.1, as the difference of total energies with and without a core hole, corrected on a surface for the hole's periodic images. Each functional takes the same structure, which r²SCAN+rVV10 in our DFT code relaxed, mostly from a learned potential's proposal. Each element's binding energies are tied to one measured line, so the functionals' agreement on their size shows little, and it's their changes between members that test them. The runs have a frozen core, and on our test molecules r²SCAN's 2p shifts of Al, Si, P and S were on average 6 to 7% larger than all-electron PySCF's, by up to 0.6 eV, and some metals' were off by as large a share or more. A small shift whose initial- and final-state parts nearly cancel can be off by a larger one. A member with unlike atoms of an element gives the sort that its note names. Unless the quantity names an element, that atom can be of another element from one member to the next, as the one that binds comes first. Outside metals each face has its own zero, its vacuum level, so a change of binding energy between faces includes that of their potentials, and spectra wouldn't show it as it stands. Members can differ in their site and coverage, and their own records have the known errors."], "members": [{"member": "CO", "note": "4f7/2 of W in C5O5W, bonded to 5 C, and to 3 Ru of the surface; its sort is unchecked against measurements", "r²SCAN": 31.14, "RPBE": 31.15, "PBEsol": 31.12}, {"member": "F", "note": "4f7/2 of W in F5W, bonded to 5 F, and to Ru of the surface; its sort is unchecked against measurements", "r²SCAN": 33.65, "RPBE": 33.54, "PBEsol": 33.51}], "agreement": {"margin": 0.1, "all methods": {"on_each_member's_sign": {"agree": 2, "disagree": 0}, "on_each_pair's_order": {"agree": 1, "disagree": 0}}, "RPBE against r²SCAN": {"on_each_member's_sign": {"agree": 2, "disagree": 0}, "on_each_pair's_order": {"agree": 1, "disagree": 0}, "mean_difference": -0.05, "mean_absolute_difference_as_percent_of_the_mean_size": 0.2, "mean_absolute_difference_in_changes_between_members_as_percent_of_their_mean_size": 4.8}, "PBEsol against r²SCAN": {"on_each_member's_sign": {"agree": 2, "disagree": 0}, "on_each_pair's_order": {"agree": 1, "disagree": 0}, "mean_difference": -0.08, "mean_absolute_difference_as_percent_of_the_mean_size": 0.2, "mean_absolute_difference_in_changes_between_members_as_percent_of_their_mean_size": 4.8}}}, {"quantity": "shift from the substrate's own line, of a surface atom that the species has changed, in eV", "methods_and_checks": ["Plane-wave PAW DFT in VASP 6.6.1, as the difference of total energies with and without a core hole, corrected on a surface for the hole's periodic images. Each functional takes the same structure, which r²SCAN+rVV10 in our DFT code relaxed, mostly from a learned potential's proposal. Each element's binding energies are tied to one measured line, so the functionals' agreement on their size shows little, and it's their changes between members that test them. The runs have a frozen core, and on our test molecules r²SCAN's 2p shifts of Al, Si, P and S were on average 6 to 7% larger than all-electron PySCF's, by up to 0.6 eV, and some metals' were off by as large a share or more. A small shift whose initial- and final-state parts nearly cancel can be off by a larger one. A member with unlike atoms of an element gives the sort that its note names. Unless the quantity names an element, that atom can be of another element from one member to the next, as the one that binds comes first. Outside metals each face has its own zero, its vacuum level, so a change of binding energy between faces includes that of their potentials, and spectra wouldn't show it as it stands. Members can differ in their site and coverage, and their own records have the known errors."], "members": [{"member": "CO", "note": "3d5/2 of surface Ru bonded to 9 Ru, and to C of the species; its sort is unchecked against measurements", "r²SCAN": -0.33, "RPBE": -0.31, "PBEsol": -0.29}, {"member": "F", "note": "3d5/2 of surface Ru bonded to 9 Ru, and to F of the species; its sort is unchecked against measurements", "r²SCAN": -0.24, "RPBE": -0.23, "PBEsol": -0.2}], "agreement": {"margin": 0.1, "all methods": {"on_each_member's_sign": {"agree": 2, "disagree": 0}, "on_each_pair's_order": {"agree": 0, "disagree": 0, "too_close_to_tell": 1}}, "RPBE against r²SCAN": {"on_each_member's_sign": {"agree": 2, "disagree": 0}, "on_each_pair's_order": {"agree": 0, "disagree": 0, "too_close_to_tell": 1}, "mean_difference": 0.015, "mean_absolute_difference_as_percent_of_the_mean_size": 5.3, "mean_absolute_difference_in_changes_between_members_as_percent_of_their_mean_size": null}, "PBEsol against r²SCAN": {"on_each_member's_sign": {"agree": 2, "disagree": 0}, "on_each_pair's_order": {"agree": 0, "disagree": 0, "too_close_to_tell": 1}, "mean_difference": 0.04, "mean_absolute_difference_as_percent_of_the_mean_size": 14.0, "mean_absolute_difference_in_changes_between_members_as_percent_of_their_mean_size": null}}}]}